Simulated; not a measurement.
{"formula": "La6Ga2N", "space_group": "C2/m", "property": "plasma frequency and Fermi velocity", "method": {"name": "r²SCAN", "program": "The DFT code and BoltzTraP2 26.3.1", "known_error": "In our tests on 28 metals, its plasma frequencies missed the measured ones by 13% in the median and were mostly too high, most of all in the magnets Fe and FeSn, at 1.7 and 2.6 times the measured."}, "notes": ["BoltzTraP2 interpolated the bands from 1550 irreducible k-points. The sums over the Fermi surface are at 300 K, without spin–orbit coupling. The plasma frequency is Drude's, unscreened. All electrons are taken to have one mean free path λ, which isn't calculated. Correlations that make electrons heavier are left out."], "values": {"plasma_frequency_eV": 2.33, "rms_fermi_velocity_1e5_m_per_s": 3.26, "resistivity_times_mean_free_path_1e-16_ohm_m2": 32.7, "lowest_plasma_frequency_eV": 2.14, "highest_plasma_frequency_eV": 2.57, "resistivity_times_mean_free_path_along_best_axis_1e-16_ohm_m2": 27.7, "resistivity_times_mean_free_path_along_worst_axis_1e-16_ohm_m2": 37.8}, "structure": {"cell": {"a": 12.353, "b": 7.15, "c": 7.134, "beta": 125.19}, "sites": [["La", "4i", 0.2444, 0, 0.2927], ["La", "8j", 0.0261, 0.2459, 0.7813], ["Ga", "4i", 0.2503, 0, 0.7535], ["N", "2a", 0, 0, 0]], "relaxed_in": "r²SCAN", "starting_structure": "a calculated one from the Alexandria database"}, "ground_state": {"method": "r²SCAN", "program": "dft", "energy_above_hull_meV_per_atom": 101, "magnetic_order": "none"}, "notes_on_the_results": {"notes": ["The plasma frequency is 2.57 eV along b, 2.27 at 3° from the normal to the bc plane and 2.14 at 3° from c, with a root mean square of 2.33. On their own k-mesh, these sums have 0.56 states per eV and atom at the Fermi level.", "The resistivity times λ is 27.7 × 10⁻¹⁶ Ω m² along b, 34.3 at 5° from the normal to the bc plane and 37.8 at 5° from c, with a harmonic mean of 32.7."]}, "run_times": {"this_property": ["r²SCAN single point with band energies, 7 runs (9 atoms, 192 k-points): from 13 s (bands at 205 k-points) to 65 s (bands at 1,550 k-points) on 16 vCPUs, summing to 4.2 min.", "BoltzTraP2, band interpolation and Boltzmann transport, 4 runs (9 atoms, 8 bands): from 3 s (88 irreducible k-points) to 13 s (1,550 irreducible k-points) on 4 vCPUs (AMD EPYC), summing to 24 s.", "Together these used 69 vCPU-minutes."]}}